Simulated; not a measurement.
{"material": "amorphous Ta₅₂Hf₄₈ oxide", "nominal_atomic_percent": {"Hf": 14.72, "O": 69.33, "Ta": 15.95}, "how_its_cells_were_made": "The learned potential PET-MAD-S 1.6 cooled 6 melts of about 100 atoms (starting temperature 4300 to 4500 K) at 95 to 99 K/ps, with its pressure corrected to DFT's, to 45% of their starting temperature, and then to 300 K in a few ps. VASP, in r²SCAN+rVV10 without spin, then relaxed each glass's atoms and volume at 0 K. Springs kept the hot anions from pairing. So fast a quench leaves more disorder than a real glass has, and the composition may really crystallise or unmix.", "cell": "Number 1 of 6. One cell's values scatter about the glass's.", "atoms_in_the_cell": {"Hf": 15, "O": 70, "Ta": 16}, "structure": {"method": "A learned potential's quench, last relaxed in r²SCAN+rVV10 by our DFT code.", "cubic_cell_side_angstrom": 10.917, "positions_angstrom": {"Hf": [[6.83, 9.76, 6.48], [2.47, 5.69, 5.33], [10.89, 4.95, 3.64], [4.05, 0.79, 7.15], [6.34, 1.37, 4.53], [6.91, 7.68, 10.69], [6.47, 7.67, 3.43], [10.2, 5.4, 7.58], [1.84, 2.18, 3.24], [9.54, 1.58, 4.74], [0.85, 3.05, 0.25], [4.97, 4.6, 2.59], [4.97, 3.79, 5.88], [8.12, 2.14, 7.59], [7.86, 4.05, 3.17]], "O": [[5.86, 4.21, 9.96], [5.62, 0.86, 2.69], [8.53, 3.81, 8.68], [3.13, 9.4, 8.72], [2.78, 8.05, 1.42], [1.41, 9.96, 10.57], [0.59, 3.93, 7.98], [6.96, 9.75, 10.5], [4.04, 10.37, 0.78], [2.92, 3.6, 10.1], [5.94, 3.4, 4.04], [4.6, 8.26, 3.76], [0.41, 5.23, 5.74], [0.29, 7.22, 0.95], [4.16, 5.17, 4.41], [7.97, 2.0, 3.51], [6.86, 1.98, 9.3], [5.04, 1.88, 0.21], [6.95, 7.89, 5.46], [0.5, 3.36, 2.27], [1.98, 1.59, 7.24], [8.12, 1.97, 0.47], [10.15, 6.11, 9.42], [3.74, 2.95, 2.6], [2.29, 7.33, 9.85], [7.01, 6.77, 8.9], [2.06, 8.77, 4.09], [2.11, 1.66, 1.2], [7.96, 5.58, 0.01], [1.79, 6.02, 3.33], [6.71, 5.7, 3.57], [9.98, 9.45, 5.54], [6.83, 2.76, 6.23], [4.8, 8.04, 10.14], [1.73, 3.75, 4.47], [9.39, 5.28, 2.31], [10.31, 8.81, 9.35], [8.92, 7.83, 0.45], [0.52, 1.6, 9.77], [5.65, 10.32, 4.88], [7.96, 0.5, 5.76], [3.93, 5.48, 1.06], [9.56, 3.66, 4.36], [0.7, 1.62, 4.85], [9.96, 2.36, 6.65], [8.52, 5.71, 6.57], [8.06, 8.92, 3.19], [1.11, 5.05, 0.13], [8.26, 8.7, 7.5], [3.04, 0.34, 3.3], [6.15, 7.32, 1.51], [3.4, 1.0, 9.18], [5.82, 0.08, 7.61], [10.87, 7.32, 7.19], [6.69, 3.92, 1.55], [2.9, 4.13, 6.53], [3.92, 5.8, 8.85], [2.89, 7.16, 6.61], [9.91, 0.17, 3.4], [4.41, 1.78, 5.4], [8.73, 0.38, 8.58], [9.43, 10.6, 0.33], [0.22, 9.36, 2.16], [9.79, 3.85, 0.08], [10.56, 7.36, 3.66], [0.59, 10.36, 7.71], [5.42, 8.23, 7.39], [3.29, 10.12, 6.12], [4.69, 2.74, 7.73], [5.71, 5.43, 6.73]], "Ta": [[1.36, 7.76, 2.65], [3.27, 8.98, 10.74], [7.0, 6.7, 7.05], [3.69, 9.79, 4.37], [3.81, 7.63, 8.16], [9.86, 5.85, 0.31], [4.14, 1.15, 1.66], [7.72, 3.63, 10.48], [2.88, 5.6, 10.46], [7.91, 0.4, 10.26], [10.17, 8.96, 7.43], [9.8, 9.24, 3.69], [1.59, 0.31, 9.04], [4.64, 2.89, 9.58], [1.13, 3.02, 6.41], [10.45, 9.04, 0.25]]}}, "density": {"method": "The volume that VASP's r²SCAN+rVV10 gave after the learned potential's quench.", "known_error": "It was 4% from the measured density (root mean square) in 45 oxide glasses and dense films.", "g_per_cm3": 8.54}, "thermal_conductivity": {"method": "Calculated by the harmonic theory of Allen and Feldman, in r²SCAN+rVV10 without spin, by our plane-wave PAW DFT code. That relaxed the cell's atoms again at its volume, to 0.003 eV/Å, and found its force constants by perturbation theory, at 500 eV and Γ. They were interpolated to 4×4×4 wavevectors, with the long-ranged forces of the Born charges. A mode's diffusivity sums its couplings to the others by the heat flux, and we gave that sum's delta function a Gaussian's standard deviation of 1.1 meV, which is four spacings of the lower half of the modes. The modes have Bose–Einstein statistics, and the structure is frozen at every temperature. Anharmonicity, the long free paths of sound waves, any electrons' heat and a film's interfaces are left out.", "known_error": "It usually reads low, and it failed its check on films. For about 55 bulk oxide glasses at room temperature, it gave a median 0.8 of the measured value, and 0.65 to 1.1 for eight in ten. About a quarter of those were measured as diffusivities, which we multiplied by our own heat capacities. For 19 oxide and nitride films the median was 0.8 too, but that range was 0.5 to 1.6, and it predicted the changes between one laboratory's films no better than assuming none. In–Zn and In–Ga–Zn oxides read 0.45 to 0.75, and no oxide of Hf or Zr could be checked. Other temperatures are nearly unchecked, and the cold values can be much lower still, as Si₃N₄'s was at 100 K.", "at_300_k_w_per_m_k": 0.739, "along_x_y_and_z_at_300_k_w_per_m_k": [0.703, 0.763, 0.751], "by_temperature_w_per_m_k": {"100 K": 0.365, "150 K": 0.497, "200 K": 0.601, "250 K": 0.68, "300 K": 0.739, "400 K": 0.816, "500 K": 0.862, "600 K": 0.89}}, "dielectric_response": {"method": "Perturbation theory in r²SCAN+rVV10 by our DFT code, on a shifted 2×2×2 mesh, with the ions' part from the harmonic modes at Γ. One soft mode can dominate that part in a cell.", "known_error": "These weren't themselves checked against measurements. In 356 oxide cells both constants were a median 2% above those of a method in VASP, whose static constant erred by about 25% against measured oxides. That one was 1.6 to 1.8 times too high for five of nine films with much La or Zr, and only 0.4 to 0.6 of the four highest measured constants, those of Nb₂O₅, SrTa₂O₆, LaLuO₃ and a bismuth borate.", "electronic_dielectric_constant": 4.42, "static_dielectric_constant": 21.3, "mean_born_charges_e": {"Hf": 5.21, "O": -2.5, "Ta": 6.04}}, "run_times": ["r²SCAN+rVV10 relaxation, perturbation theory with a field and Allen–Feldman sums in our DFT code (101 atoms): 706 s on 16 vCPUs (AMD EPYC)."]}